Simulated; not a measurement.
{"formula": "TcO3F", "space_group": "P2_1/c", "property": "orbital make-up of the electronic states", "method": {"name": "r²SCAN+rVV10, with Löwdin's projections of the states", "program": "our DFT code", "known_error": "In our tests on 61 crystals, our DFT code and VASP agreed within 0.05 eV on a centre and 1 point on a share nine times in ten, but another choice of orbitals often changes a share by 10 to 60% of itself, and typically moves a centre by 0.1 eV, or by 0.3 for an early metal's d and 0.7 for a metal's p."}, "notes": ["Our DFT code projects the states on free atoms' orbitals, made orthogonal by Löwdin's method, and our own script averages over energy, so counts and shares are approximate.", "A shell's centre is the mean energy of the middle 80% of its filled states, over all its element's atoms, and its marks are the means around their 10% and 90% points. Its count includes its share of the bonds, so a formally empty shell has one too.", "What a shell has below the lowest energy that is counted, as in the 2s bands of N, O and F, is left out, so its count can be short.", "Energies are from the valence-band top, and states are counted down to −12 eV. A shell may have gaps between its marks, so its centre is a mean and needn't be a level. Weight in a distant band can pull a mark far out, and the centre too.", "The shares of the highest filled and the lowest empty state are means over any states that are degenerate with them. Those within 0.3 eV can differ, since a flatter band nearby can outweigh that state.", "The rest of the states lies in shells that aren't named, such as most elements' outer s, or in no orbital, as between the atoms. Most metals' empty p shells aren't projected on, so their neighbours' counts and shares take in part of that weight.", "The remaining notes are on the crystal's structure and ground state.", "The gap in r²SCAN+rVV10 is typically 20 to 30% too narrow, by our tests."], "values": {"filled_shells": {"Tc 4d": {"electrons_per_atom": 4.2, "centre_eV": -4.36, "lower_mark_eV": -5.6, "upper_mark_eV": -2.8}, "O 2p": {"electrons_per_atom": 4.5, "centre_eV": -2.02, "lower_mark_eV": -4.9, "upper_mark_eV": -0.3}, "F 2p": {"electrons_per_atom": 5.6, "centre_eV": -3.09, "lower_mark_eV": -5.4, "upper_mark_eV": -1.5}}, "shares_within_0.3_eV_of_the_valence_band_top_percent": {"O 2p": 96, "F 2p": 2, "Tc 4d": 1, "the rest": 1}, "shares_within_0.3_eV_of_the_conduction_band_bottom_percent": {"Tc 4d": 53, "O 2p": 40, "F 2p": 3, "the rest": 4}, "shares_of_the_highest_filled_state_percent": {"O 2p": 96, "F 2p": 3, "the rest": 1}, "shares_of_the_lowest_empty_state_percent": {"Tc 4d": 56, "O 2p": 38, "F 2p": 2, "the rest": 4}}, "structure": {"cell": {"a": 5.683, "b": 4.994, "c": 9.182, "beta": 93.9}, "sites": [["Tc", "4e", 0.1785, 0.0761, 0.3603], ["O", "4e", 0.0408, 0.215, 0.2049], ["O", "4e", 0.2923, 0.1607, 0.9512], ["O", "4e", 0.4092, 0.5928, 0.8053], ["F", "4e", 0.1579, 0.6388, 0.0455]], "relaxed_in": "r²SCAN+rVV10", "starting_structure": "a measured one from the Crystallography Open Database"}, "ground_state": {"method": "r²SCAN+rVV10", "program": "our DFT code", "energy_above_hull_meV_per_atom": 0, "magnetic_order": "none"}, "run_times": {"this_property": ["Our DFT code, r²SCAN+rVV10 single point with density of states (20 atoms, 75 k-points, 660-point k-mesh for the density of states): 32 s on 16 vCPUs (AMD EPYC)."]}}